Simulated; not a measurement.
{"formula": "KNa2BO3", "space_group": "Pmmn", "property": "band gap", "method": {"name": "HSE06, without phonons or spin–orbit coupling, but for the values that name the coupling", "program": "dft"}, "notes": ["Coordinates of k are in the reciprocal axes of the conventional cell."], "structure": {"origin_choice": 2, "cell": {"a": 5.581, "b": 5.983, "c": 5.55}, "sites": [["K", "2a", 0.25, 0.25, 0.0779], ["Na", "4e", 0.25, 0.5208, 0.6255], ["B", "2b", 0.25, 0.75, 0.2041], ["O", "2b", 0.25, 0.75, 0.9558], ["O", "4f", 0.5371, 0.25, 0.6648]], "relaxed_in": "r²SCAN", "starting_structure": "a measured one from the Crystallography Open Database"}, "values": {"band_gap_eV": 4.68, "gap_type": "indirect", "valence_top_at": "zone-boundary point k = (0, 0, 0.5)", "conduction_bottom_at": "Γ", "least_direct_gap_eV": 4.99, "least_direct_gap_at": "Γ", "band_gap_with_spin_orbit_eV": 4.68}, "ground_state": {"method": "r²SCAN", "program": "dft", "energy_above_hull_meV_per_atom": 0, "band_gap_eV": 3.64, "magnetic_order": "none"}, "notes_on_the_results": {"notes": ["Spin–orbit coupling doesn't change the gap in r²SCAN on this structure, and so is taken not to change HSE06's."], "on_the_method": {"known_error": "In our tests on crystals other than halides to which it gave 4 to 6 eV, HSE06 missed 14 measured band gaps by 0.4 eV on average, nearly always too narrow, and 28 edges of absorption by as much, either way."}}, "run_times": {"this_property": ["HSE06 single point with band energies (14 atoms, 36 k-points, bands at 5 k-points): 16 s on 16 vCPUs (AMD EPYC).", "r²SCAN+SOC single point with band energies (14 atoms, 54 k-points, with a search for the band edges over many further k-points): 9 s on 16 vCPUs (AMD EPYC).", "Together these used 6.7 vCPU-minutes.", "Of these, the runs added for a study of the band edges with spin–orbit coupling (methods run: r²SCAN+SOC) used 2.4 vCPU-minutes.", "A calculation may also rest on runs that weren't added for it."]}}